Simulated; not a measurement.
{"formula": "Na2UNp2S6", "space_group": "C2/m", "property": "magnetic ground state among collinear orders", "method": {"name": "r²SCAN+rVV10", "program": "dft", "known_error": "On compounds of Ce, Yb and the actinides in our tests, it told rightly whether a magnet has a net moment or is an antiferromagnet in 29 of 41, and gave moments to 30 of 43 that have no magnetic order."}, "notes": ["The moments are spins alone, and a site's is that within a sphere whose radius is about 0.4 of its atom's shortest bond.", "A label such as S1 counts that element's sites, in the structure's order.", "The values with spin–orbit coupling rest on a further run, with no atom moved and the spins started along c. All the others leave it out. A small change in an actinide's spin doesn't show that the coupling matters little.", "A partly filled 5f shell has several states in r²SCAN, and a calculation can end in one that is up to 0.1 eV per atom above the lowest, with another gap and another ranking of the magnetic orders.", "The moments on uranium and neptunium are the spins alone, without the orbital moment, which opposes the spin and is usually as large or larger. The real moments on uranium and neptunium, and their order, may be quite different, or they may vanish.", "r²SCAN puts the filled 5f levels of uranium and neptunium too high and the empty ones too low, so the real gap may be much wider than r²SCAN's."], "caution": "Some of these results are doubtful; see the notes after them.", "values": {"magnetic_order": "ferromagnetic", "kind_of_order_is_decided_in_this_method": false, "net_moment_μB_per_formula_unit": 10.0, "magnetisation_T": 0.42, "site_moments_μB": {"U": 2.07, "Np": 3.56, "S1": -0.05, "S2": -0.05}, "with_spin_orbit": {"sizes_of_spin_moments_μB": {"U": 1.94, "Np": 3.4}, "net_spin_moment_μB_per_formula_unit": 9.63}, "without_it_on_the_same_k_points": {"sizes_of_spin_moments_μB": {"U": 2.07, "Np": 3.56}, "net_spin_moment_μB_per_formula_unit": 10.0}, "list_of_orders_from_another_structure_or_filling": [{"order": "spins opposed in all of the Np–Np pairs at 3.98 Å, all of the Np–U pairs at 4.08 Å and none of the U–U pairs at 6.91 Å", "energy_meV_per_magnetic_atom": -78}, {"order": "spins opposed in all of the Np–Np pairs at 3.98 Å, all of the Np–U pairs at 4.08 Å and all of the U–U pairs at 6.91 Å", "energy_meV_per_magnetic_atom": -78}, {"order": "spins opposed in all of the Np–Np pairs at 3.98 Å, half of the Np–U pairs at 4.08 Å and all of the U–U pairs at 6.91 Å", "energy_meV_per_magnetic_atom": -77}, {"order": "Np opposed to U (spins opposed in none of the Np–Np pairs at 3.98 Å, all of the Np–U pairs at 4.08 Å and none of the U–U pairs at 6.91 Å)", "energy_meV_per_magnetic_atom": -15.9}, {"order": "parallel spins", "energy_meV_per_magnetic_atom": 0}]}, "structure": {"cell": {"a": 7.077, "b": 12.135, "c": 6.895, "beta": 109.8}, "sites": [["Na", "4g", 0, 0.1689, 0], ["U", "2c", 0, 0, 0.5], ["Np", "4h", 0, 0.3359, 0.5], ["S", "4i", 0.2468, 0, 0.2696], ["S", "8j", 0.2366, 0.1652, 0.7268]], "relaxed_in": "r²SCAN+rVV10", "starting_structure": "a calculated one from the Alexandria database"}, "ground_state": {"method": "r²SCAN+rVV10", "program": "dft", "energy_above_hull_meV_per_atom": 57}, "notes_on_the_results": {"notes": ["By their coarse meshes of k-points, the list's energies can be several meV off.", "The magnetic order is undecided, since an order that lay near or below parallel spins in rougher runs has no final run on this structure. The values are for the lowest that has one.", "This is the lowest state found from 14 collinear starts. The list's distances and energies, per U or Np atom, are from rougher runs with fewer k-points, on the structure to which parallel spins first relaxed. With the two compared states relaxed and with the full k-points, the best other state lies 20 meV per U or Np atom higher. The list leaves out further states, from −50 up.", "Parallel spins gain 108 meV per U or Np atom in another structure, to which an opposed order led. Much of that gain may come from another filling of the f orbitals, and not from the atoms' moves.", "Another order, which lay 50 meV per U or Np atom below parallel spins in the rougher runs, has no final run on this state's structure. So their lead may be smaller.", "The list is from before parallel spins gained 108 meV per U or Np atom, so its differences hold much of that gain, and aren't couplings of the spins."]}}